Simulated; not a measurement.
{"material": "amorphous Nd₀.₇Ca₀.₃O₁.₃₅ on GaN", "family": "amorphous insulators on GaN and silicon carbide", "design": {"channel": "GaN", "host": "Nd", "guest": "Ca", "share": 0.3, "nitrogen": 0}, "what": "one periodic stack of amorphous Nd₀.₇Ca₀.₃O₁.₃₅ and GaN(0001), with two interfaces", "formula": "Ca13Ga120Nd30H18N120O67", "method": "Quenched from the melt with the learned potential PET-MAD, and partly relaxed in r²SCAN (our DFT code) with the channel's inner planes held. The barriers use this stack's line-up, HSE06 edges for the channel, and dielectric-dependent PBE0 edges for the vibrating glass. The channel is two mirrored halves, whose backs are capped with hydrogen and face each other across a gap.", "check_against_measurements": {"summary": "Barriers for holes were compared with 18 photoemission values from three groups, mostly of simple oxides on GaN. A change of insulator within one group's values was 0.63 eV off, against 1.03 eV for predicting no change, but among the metal oxides alone it was hardly better than predicting no change. Barriers for electrons failed the same check (1.6 eV off, no better than no change), and oxynitrides, the interface's own dipole and the other properties are unchecked.", "properties": {"barrier for holes": {"bar": "missed, with an error in a change of 0.63 eV, where 0.5 was allowed and predicting no change gives 1.03", "least_change_taken_as_resolved": "0.65 eV"}}, "failed": {"barrier for electrons": "an error in a change of 1.63 eV, against a bar of 0.50 and 1.60 for predicting no change"}}, "known_limit": "Against 12 measured cases on GaN and SiC, ten of this method's conduction edges were within about 0.8 eV, as often high as low. MgO's was about 3 eV too low, and that of an oxide of Al and Ti 1.5 eV too high. So a change in the barrier for electrons between insulators was no better than predicting none. Where our DFT code holds a lanthanide's 4f shell in the core, it uses pslibrary's PAW files with an added f projector. That projector was set by agreement with VASP, so a repeat in VASP isn't wholly independent.", "caveats": ["The learned potential treated Nd as La. DFT has Nd with its 4f shell in the core, so the edges leave out any 4f levels.", "By our own rule, a cell is partly crystallised if its cations' strongest Bragg peak is over half a perfect crystal's. Glassy ones have 0.15 to 0.4 of it, and some lie between.", "The hybrid's gaps of these glasses can miss those of real films by about 2 eV either way. Silica's is 9.9 eV against a measured 8.9 (Afanas'ev and Stesmans, 2000), and MgO's barriers on GaN are 2.3 eV for holes and 0.1 for electrons, against a measured 1.2 and 2.8 (Supardan and colleagues, 2019)."], "quench_ps": 13.8, "partly_crystallised": false, "strongest_bragg_peak_of_the_cations": 0.31, "barriers_ev": {"electrons": 1.664, "holes": 0.146}, "r2scan_gap_at_one_k_point_ev": 1.853, "largest_force_left_ev_angstrom": 0.07, "structure_from_learned_potential": {"lattice_angstrom": [[9.567, 5.524, 0.0], [-9.567, 5.524, 0.0], [0.0, 0.0, 49.223]], "sites_fractional": [["Ga", 0.9954, 0.4909, 0.5718], ["Ga", 0.1825, 0.8351, 0.5708], ["Ga", 0.0066, 0.0022, 0.5626], ["Ga", 0.1729, 0.3342, 0.5725], ["Ga", 0.3296, 0.6654, 0.5598], ["Ga", 0.3357, 0.1658, 0.5708], ["Ga", 0.504, 0.5101, 0.5706], ["Ga", 0.6791, 0.8342, 0.5723], ["Ga", 0.5088, 0.0078, 0.5732], ["Ga", 0.6651, 0.3487, 0.5706], ["Ga", 0.8527, 0.6741, 0.5692], ["Ga", 0.8418, 0.1685, 0.5731], ["N", 0.1593, 0.6596, 0.5557], ["N", 0.3444, 0.0039, 0.557], ["N", 0.1716, 0.1706, 0.5567], ["N", 0.3341, 0.4997, 0.556], ["N", 0.5056, 0.8342, 0.5591], ["N", 0.4961, 0.3387, 0.557], ["N", 0.6788, 0.6707, 0.5576], ["N", 0.8368, 0.0013, 0.5573], ["N", 0.6746, 0.1762, 0.5598], ["N", 0.8379, 0.5017, 0.5565], ["N", 0.0176, 0.8413, 0.5559], ["N", 0.0057, 0.3309, 0.558], ["Ga", 0.1621, 0.6653, 0.516], ["Ga", 0.3351, 0.0008, 0.5177], ["Ga", 0.1695, 0.1693, 0.5166], ["Ga", 0.3333, 0.4966, 0.5162], ["Ga", 0.5038, 0.8371, 0.5171], ["Ga", 0.4998, 0.3338, 0.5175], ["Ga", 0.6681, 0.6669, 0.5178], ["Ga", 0.8322, 0.0008, 0.5168], ["Ga", 0.6681, 0.1689, 0.5188], ["Ga", 0.8336, 0.4994, 0.5172], ["Ga", 0.0019, 0.8326, 0.5161], ["Ga", 0.0008, 0.333, 0.5182], ["N", 0.0, 0.5, 0.5042], ["N", 0.1667, 0.8333, 0.5042], ["N", 0.0, 0.0, 0.5042], ["N", 0.1667, 0.3333, 0.5042], ["N", 0.3333, 0.6667, 0.5042], ["N", 0.3333, 0.1667, 0.5042], ["N", 0.5, 0.5, 0.5042], ["N", 0.6667, 0.8333, 0.5042], ["N", 0.5, 0.0, 0.5042], ["N", 0.6667, 0.3333, 0.5042], ["N", 0.8333, 0.6667, 0.5042], ["N", 0.8333, 0.1667, 0.5042], ["Ga", 0.0, 0.5, 0.4645], ["Ga", 0.1667, 0.8333, 0.4645], ["Ga", 0.0, 0.0, 0.4645], ["Ga", 0.1667, 0.3333, 0.4645], ["Ga", 0.3333, 0.6667, 0.4645], ["Ga", 0.3333, 0.1667, 0.4645], ["Ga", 0.5, 0.5, 0.4645], ["Ga", 0.6667, 0.8333, 0.4645], ["Ga", 0.5, 0.0, 0.4645], ["Ga", 0.6667, 0.3333, 0.4645], ["Ga", 0.8333, 0.6667, 0.4645], ["Ga", 0.8333, 0.1667, 0.4645], ["N", 0.1667, 0.6667, 0.4515], ["N", 0.3333, 1.0, 0.4515], ["N", 0.1667, 0.1667, 0.4515], ["N", 0.3333, 0.5, 0.4515], ["N", 0.5, 0.8333, 0.4515], ["N", 0.5, 0.3333, 0.4515], ["N", 0.6667, 0.6667, 0.4515], ["N", 0.8333, 1.0, 0.4515], ["N", 0.6667, 0.1667, 0.4515], ["N", 0.8333, 0.5, 0.4515], ["N", 0.0, 0.8333, 0.4515], ["N", 1.0, 0.3333, 0.4515], ["Ga", 0.1667, 0.6667, 0.4117], ["Ga", 0.3333, 1.0, 0.4117], ["Ga", 0.1667, 0.1667, 0.4117], ["Ga", 0.3333, 0.5, 0.4117], ["Ga", 0.5, 0.8333, 0.4117], ["Ga", 0.5, 0.3333, 0.4117], ["Ga", 0.6667, 0.6667, 0.4117], ["Ga", 0.8333, 1.0, 0.4117], ["Ga", 0.6667, 0.1667, 0.4117], ["Ga", 0.8333, 0.5, 0.4117], ["Ga", 0.0, 0.8333, 0.4117], ["Ga", 1.0, 0.3333, 0.4117], ["N", 0.0, 0.5, 0.3987], ["N", 0.1667, 0.8333, 0.3987], ["N", 0.0, 0.0, 0.3987], ["N", 0.1667, 0.3333, 0.3987], ["N", 0.3333, 0.6667, 0.3987], ["N", 0.3333, 0.1667, 0.3987], ["N", 0.5, 0.5, 0.3987], ["N", 0.6667, 0.8333, 0.3987], ["N", 0.5, 0.0, 0.3987], ["N", 0.6667, 0.3333, 0.3987], ["N", 0.8333, 0.6667, 0.3987], ["N", 0.8333, 0.1667, 0.3987], ["Ga", 0.0, 0.5, 0.359], ["Ga", 0.1667, 0.8333, 0.359], ["Ga", 0.0, 0.0, 0.359], ["Ga", 0.1667, 0.3333, 0.359], ["Ga", 0.3333, 0.6667, 0.359], ["Ga", 0.3333, 0.1667, 0.359], ["Ga", 0.5, 0.5, 0.359], ["Ga", 0.6667, 0.8333, 0.359], ["Ga", 0.5, 0.0, 0.359], ["Ga", 0.6667, 0.3333, 0.359], ["Ga", 0.8333, 0.6667, 0.359], ["Ga", 0.8333, 0.1667, 0.359], ["N", 0.1667, 0.6667, 0.346], ["N", 0.3333, 1.0, 0.346], ["N", 0.1667, 0.1667, 0.346], ["N", 0.3333, 0.5, 0.346], ["N", 0.5, 0.8333, 0.346], ["N", 0.5, 0.3333, 0.346], ["N", 0.6667, 0.6667, 0.346], ["N", 0.8333, 1.0, 0.346], ["N", 0.6667, 0.1667, 0.346], ["N", 0.8333, 0.5, 0.346], ["N", 0.0, 0.8333, 0.346], ["N", 1.0, 0.3333, 0.346], ["H", 0.3333, 1.0, 0.3252], ["H", 0.1667, 0.1667, 0.3252], ["H", 0.3333, 0.5, 0.3252], ["H", 0.5, 0.8333, 0.3252], ["H", 0.6667, 0.6667, 0.3252], ["H", 0.6667, 0.1667, 0.3252], ["H", 0.8333, 0.5, 0.3252], ["H", 0.0, 0.8333, 0.3252], ["H", 1.0, 0.3333, 0.3252], ["Ga", 0.9999, 0.4968, 0.0067], ["Ga", 0.1505, 0.8394, 0.0011], ["Ga", 0.015, 0.9942, 0.0009], ["Ga", 0.171, 0.3341, 0.9961], ["Ga", 0.3329, 0.6701, 0.9953], ["Ga", 0.3463, 0.1594, 0.0016], ["Ga", 0.5013, 0.493, 0.9992], ["Ga", 0.6696, 0.832, 0.997], ["Ga", 0.4901, 0.0101, 0.0011], ["Ga", 0.6598, 0.323, 0.0087], ["Ga", 0.8277, 0.6583, 0.9994], ["Ga", 0.8324, 0.1636, 0.9971], ["N", 0.1635, 0.6712, 0.0104], ["N", 0.3204, 0.9869, 0.0163], ["N", 0.1775, 0.17, 0.0114], ["N", 0.3347, 0.5031, 0.0107], ["N", 0.5006, 0.84, 0.0097], ["N", 0.4984, 0.3302, 0.0158], ["N", 0.6636, 0.6634, 0.0122], ["N", 0.8424, 0.0004, 0.0102], ["N", 0.6678, 0.1603, 0.0143], ["N", 0.8294, 0.4917, 0.0138], ["N", 0.9832, 0.8193, 0.0163], ["N", 0.0006, 0.3293, 0.0121], ["Ga", 0.1695, 0.67, 0.0526], ["Ga", 0.332, 0.9987, 0.0547], ["Ga", 0.1681, 0.1679, 0.0521], ["Ga", 0.3334, 0.5005, 0.0512], ["Ga", 0.5004, 0.8337, 0.0512], ["Ga", 0.4977, 0.3337, 0.0549], ["Ga", 0.6664, 0.6668, 0.052], ["Ga", 0.8343, 0.9991, 0.0514], ["Ga", 0.6673, 0.1636, 0.0541], ["Ga", 0.8333, 0.5015, 0.0545], ["Ga", 0.9982, 0.832, 0.0544], ["Ga", 0.0003, 0.3302, 0.0528], ["N", 0.0, 0.5, 0.0658], ["N", 0.1667, 0.8333, 0.0658], ["N", 0.0, 0.0, 0.0658], ["N", 0.1667, 0.3333, 0.0658], ["N", 0.3333, 0.6667, 0.0658], ["N", 0.3333, 0.1667, 0.0658], ["N", 0.5, 0.5, 0.0658], ["N", 0.6667, 0.8333, 0.0658], ["N", 0.5, 0.0, 0.0658], ["N", 0.6667, 0.3333, 0.0658], ["N", 0.8333, 0.6667, 0.0658], ["N", 0.8333, 0.1667, 0.0658], ["Ga", 0.0, 0.5, 0.1055], ["Ga", 0.1667, 0.8333, 0.1055], ["Ga", 0.0, 0.0, 0.1055], ["Ga", 0.1667, 0.3333, 0.1055], ["Ga", 0.3333, 0.6667, 0.1055], ["Ga", 0.3333, 0.1667, 0.1055], ["Ga", 0.5, 0.5, 0.1055], ["Ga", 0.6667, 0.8333, 0.1055], ["Ga", 0.5, 0.0, 0.1055], ["Ga", 0.6667, 0.3333, 0.1055], ["Ga", 0.8333, 0.6667, 0.1055], ["Ga", 0.8333, 0.1667, 0.1055], ["N", 0.1667, 0.6667, 0.1185], ["N", 0.3333, 1.0, 0.1185], ["N", 0.1667, 0.1667, 0.1185], ["N", 0.3333, 0.5, 0.1185], ["N", 0.5, 0.8333, 0.1185], ["N", 0.5, 0.3333, 0.1185], ["N", 0.6667, 0.6667, 0.1185], ["N", 0.8333, 1.0, 0.1185], ["N", 0.6667, 0.1667, 0.1185], ["N", 0.8333, 0.5, 0.1185], ["N", 0.0, 0.8333, 0.1185], ["N", 1.0, 0.3333, 0.1185], ["Ga", 0.1667, 0.6667, 0.1583], ["Ga", 0.3333, 1.0, 0.1583], ["Ga", 0.1667, 0.1667, 0.1583], ["Ga", 0.3333, 0.5, 0.1583], ["Ga", 0.5, 0.8333, 0.1583], ["Ga", 0.5, 0.3333, 0.1583], ["Ga", 0.6667, 0.6667, 0.1583], ["Ga", 0.8333, 1.0, 0.1583], ["Ga", 0.6667, 0.1667, 0.1583], ["Ga", 0.8333, 0.5, 0.1583], ["Ga", 0.0, 0.8333, 0.1583], ["Ga", 1.0, 0.3333, 0.1583], ["N", 0.0, 0.5, 0.1713], ["N", 0.1667, 0.8333, 0.1713], ["N", 0.0, 0.0, 0.1713], ["N", 0.1667, 0.3333, 0.1713], ["N", 0.3333, 0.6667, 0.1713], ["N", 0.3333, 0.1667, 0.1713], ["N", 0.5, 0.5, 0.1713], ["N", 0.6667, 0.8333, 0.1713], ["N", 0.5, 0.0, 0.1713], ["N", 0.6667, 0.3333, 0.1713], ["N", 0.8333, 0.6667, 0.1713], ["N", 0.8333, 0.1667, 0.1713], ["Ga", 0.0, 0.5, 0.2111], ["Ga", 0.1667, 0.8333, 0.2111], ["Ga", 0.0, 0.0, 0.2111], ["Ga", 0.1667, 0.3333, 0.2111], ["Ga", 0.3333, 0.6667, 0.2111], ["Ga", 0.3333, 0.1667, 0.2111], ["Ga", 0.5, 0.5, 0.2111], ["Ga", 0.6667, 0.8333, 0.2111], ["Ga", 0.5, 0.0, 0.2111], ["Ga", 0.6667, 0.3333, 0.2111], ["Ga", 0.8333, 0.6667, 0.2111], ["Ga", 0.8333, 0.1667, 0.2111], ["N", 0.1667, 0.6667, 0.2241], ["N", 0.3333, 1.0, 0.2241], ["N", 0.1667, 0.1667, 0.2241], ["N", 0.3333, 0.5, 0.2241], ["N", 0.5, 0.8333, 0.2241], ["N", 0.5, 0.3333, 0.2241], ["N", 0.6667, 0.6667, 0.2241], ["N", 0.8333, 1.0, 0.2241], ["N", 0.6667, 0.1667, 0.2241], ["N", 0.8333, 0.5, 0.2241], ["N", 0.0, 0.8333, 0.2241], ["N", 1.0, 0.3333, 0.2241], ["H", 0.3333, 1.0, 0.2448], ["H", 0.1667, 0.1667, 0.2448], ["H", 0.3333, 0.5, 0.2448], ["H", 0.5, 0.8333, 0.2448], ["H", 0.6667, 0.6667, 0.2448], ["H", 0.6667, 0.1667, 0.2448], ["H", 0.8333, 0.5, 0.2448], ["H", 0.0, 0.8333, 0.2448], ["H", 1.0, 0.3333, 0.2448], ["O", 0.923, 0.6578, 0.8334], ["Nd", 0.2885, 0.6942, 0.6903], ["Nd", 0.1538, 0.6707, 0.9215], ["Nd", 0.5825, 0.9641, 0.9352], ["Ca", 0.2394, 0.1034, 0.8109], ["Ca", 0.8539, 0.6445, 0.7558], ["O", 0.037, 0.0579, 0.9243], ["Ca", 0.9605, 0.3605, 0.7091], ["O", 0.9113, 0.4665, 0.9116], ["O", 0.2349, 0.6219, 0.6449], ["O", 0.0212, 0.0606, 0.7949], ["Nd", 0.6383, 0.7216, 0.6971], ["Nd", 0.981, 0.2346, 0.9265], ["O", 0.6244, 0.6861, 0.832], ["O", 0.5829, 0.2269, 0.9074], ["O", 0.0421, 0.8735, 0.7354], ["O", 0.7762, 0.7961, 0.7706], ["O", 0.0292, 0.256, 0.875], ["O", 0.6474, 0.389, 0.607], ["O", 0.8016, 0.1704, 0.9609], ["Nd", 0.6508, 0.3898, 0.6896], ["O", 0.5223, 0.4492, 0.9643], ["O", 0.3182, 0.7044, 0.7822], ["O", 0.8318, 0.8203, 0.6639], ["O", 0.3212, 0.1486, 0.6072], ["O", 0.2009, 0.3362, 0.6093], ["O", 0.9106, 0.7068, 0.6044], ["O", 0.3461, 0.9157, 0.9223], ["O", 0.8388, 0.8187, 0.8875], ["O", 0.2416, 0.8121, 0.6041], ["Ca", 0.3424, 0.0003, 0.6317], ["O", 0.855, 0.2313, 0.6655], ["O", 0.5478, 0.5069, 0.6667], ["Ca", 0.4744, 0.3397, 0.8812], ["O", 0.3417, 0.4368, 0.8982], ["O", 0.8536, 0.1583, 0.6104], ["Ca", 0.3481, 0.0611, 0.6947], ["O", 0.3891, 0.9189, 0.7193], ["O", 0.322, 0.3232, 0.8396], ["O", 0.6751, 0.8246, 0.9598], ["Nd", 0.0485, 0.0393, 0.8756], ["O", 0.6616, 0.5393, 0.9111], ["O", 0.7525, 0.0645, 0.9035], ["Nd", 0.9774, 0.7445, 0.6915], ["O", 0.2874, 0.1181, 0.8913], ["Nd", 0.7191, 0.63, 0.6306], ["Nd", 0.3242, 0.94, 0.8751], ["O", 0.7649, 0.2204, 0.8227], ["O", 0.3242, 0.6741, 0.9583], ["Nd", 0.4393, 0.747, 0.621], ["O", 0.4304, 0.6424, 0.722], ["Nd", 0.0779, 0.3773, 0.6407], ["O", 0.6142, 0.9798, 0.7697], ["O", 0.3801, 0.471, 0.7727], ["O", 0.5462, 0.8261, 0.662], ["O", 0.6859, 0.4031, 0.856], ["Ca", 0.8265, 0.444, 0.8123], ["O", 0.7654, 0.949, 0.7149], ["O", 0.0918, 0.441, 0.8207], ["Nd", 0.7006, 0.4041, 0.9394], ["O", 0.8545, 0.9863, 0.844], ["Nd", 0.8741, 0.819, 0.9348], ["Nd", 0.1661, 0.4763, 0.7771], ["O", 0.0726, 0.2922, 0.7418], ["Nd", 0.7109, 0.2495, 0.63], ["Ca", 0.4051, 0.3475, 0.6288], ["Nd", 0.2255, 0.4503, 0.8612], ["Ca", 0.0587, 0.6709, 0.6301], ["Nd", 0.1487, 0.723, 0.822], ["O", 0.855, 0.5476, 0.6615], ["O", 0.4941, 0.5533, 0.6066], ["Nd", 0.9352, 0.0069, 0.7491], ["O", 0.1959, 0.8636, 0.6686], ["O", 0.9758, 0.4628, 0.6088], ["Ca", 0.6287, 0.0408, 0.7258], ["O", 0.7511, 0.6039, 0.7149], ["O", 0.5228, 0.7747, 0.9081], ["Nd", 0.4557, 0.5725, 0.9338], ["O", 0.7178, 0.2793, 0.7246], ["O", 0.6914, 0.8379, 0.6099], ["O", 0.1544, 0.3289, 0.9596], ["O", 0.4216, 0.268, 0.7182], ["Nd", 0.8569, 0.8231, 0.8149], ["O", 0.0272, 0.6196, 0.7811], ["O", 0.4709, 0.2167, 0.796], ["Nd", 0.6498, 0.8455, 0.8687], ["Nd", 0.728, 0.2229, 0.8726], ["Nd", 0.5426, 0.0523, 0.8052], ["Ca", 0.5278, 0.7395, 0.7661], ["Nd", 0.5109, 0.4549, 0.8095], ["O", 0.1108, 0.9421, 0.9728], ["Nd", 0.304, 0.394, 0.7221], ["O", 0.0606, 0.8024, 0.9133], ["O", 0.5363, 0.9975, 0.8545], ["O", 0.4585, 0.1264, 0.9737], ["Nd", 0.8514, 0.6107, 0.8787], ["Nd", 0.2682, 0.069, 0.9357], ["O", 0.086, 0.6252, 0.7159], ["Ca", 0.949, 0.1902, 0.8226], ["O", 0.2058, 0.6829, 0.8736], ["O", 0.6972, 0.4817, 0.7826], ["O", 0.2713, 0.9241, 0.7963], ["O", 0.1482, 0.9382, 0.8461], ["Ca", 0.568, 0.3008, 0.7547], ["O", 0.5351, 0.0103, 0.6109], ["O", 0.1748, 0.4273, 0.6877], ["Nd", 0.7845, 0.9912, 0.6479], ["O", 0.8546, 0.6363, 0.9637], ["O", 0.508, 0.1841, 0.6608], ["Nd", 0.2175, 0.8166, 0.754]]}, "structure_after_r2scan": {"lattice_angstrom": [[9.567, 5.524, 0.0], [-9.567, 5.524, 0.0], [0.0, 0.0, 49.223]], "sites_fractional": [["Ga", 0.9948, 0.492, 0.5725], ["Ga", 0.1829, 0.8363, 0.5709], ["Ga", 0.0061, 0.0024, 0.5637], ["Ga", 0.1717, 0.335, 0.5732], ["Ga", 0.3295, 0.6661, 0.561], ["Ga", 0.3357, 0.1677, 0.5709], ["Ga", 0.5046, 0.512, 0.5711], ["Ga", 0.678, 0.8348, 0.5729], ["Ga", 0.5088, 0.0096, 0.5739], ["Ga", 0.665, 0.3506, 0.5711], ["Ga", 0.8517, 0.6747, 0.5699], ["Ga", 0.8399, 0.1699, 0.5738], ["N", 0.1594, 0.6603, 0.556], ["N", 0.3446, 0.0054, 0.5571], ["N", 0.1707, 0.1714, 0.557], ["N", 0.3338, 0.5005, 0.5563], ["N", 0.5053, 0.8355, 0.5594], ["N", 0.4964, 0.3406, 0.557], ["N", 0.6789, 0.6725, 0.5576], ["N", 0.8366, 0.0023, 0.5577], ["N", 0.6736, 0.1777, 0.5597], ["N", 0.8382, 0.5033, 0.5567], ["N", 0.0173, 0.8418, 0.556], ["N", 0.0049, 0.3321, 0.5583], ["Ga", 0.1621, 0.6652, 0.5165], ["Ga", 0.3354, 0.0012, 0.518], ["Ga", 0.1692, 0.1693, 0.5171], ["Ga", 0.3331, 0.4969, 0.5167], ["Ga", 0.5037, 0.8372, 0.5176], ["Ga", 0.4998, 0.3342, 0.5178], ["Ga", 0.6683, 0.6672, 0.5181], ["Ga", 0.8323, 0.001, 0.5174], ["Ga", 0.668, 0.1693, 0.5192], ["Ga", 0.8338, 0.4997, 0.5177], ["Ga", 0.002, 0.833, 0.5166], ["Ga", 0.0007, 0.3332, 0.5187], ["N", 0.0, 0.5, 0.5042], ["N", 0.1667, 0.8333, 0.5042], ["N", 0.0, 0.0, 0.5042], ["N", 0.1667, 0.3333, 0.5042], ["N", 0.3333, 0.6667, 0.5042], ["N", 0.3333, 0.1667, 0.5042], ["N", 0.5, 0.5, 0.5042], ["N", 0.6667, 0.8333, 0.5042], ["N", 0.5, 0.0, 0.5042], ["N", 0.6667, 0.3333, 0.5042], ["N", 0.8333, 0.6667, 0.5042], ["N", 0.8333, 0.1667, 0.5042], ["Ga", 0.0, 0.5, 0.4645], ["Ga", 0.1667, 0.8333, 0.4645], ["Ga", 0.0, 0.0, 0.4645], ["Ga", 0.1667, 0.3333, 0.4645], ["Ga", 0.3333, 0.6667, 0.4645], ["Ga", 0.3333, 0.1667, 0.4645], ["Ga", 0.5, 0.5, 0.4645], ["Ga", 0.6667, 0.8333, 0.4645], ["Ga", 0.5, 0.0, 0.4645], ["Ga", 0.6667, 0.3333, 0.4645], ["Ga", 0.8333, 0.6667, 0.4645], ["Ga", 0.8333, 0.1667, 0.4645], ["N", 0.1667, 0.6667, 0.4515], ["N", 0.3333, 1.0, 0.4515], ["N", 0.1667, 0.1667, 0.4515], ["N", 0.3333, 0.5, 0.4515], ["N", 0.5, 0.8333, 0.4515], ["N", 0.5, 0.3333, 0.4515], ["N", 0.6667, 0.6667, 0.4515], ["N", 0.8333, 1.0, 0.4515], ["N", 0.6667, 0.1667, 0.4515], ["N", 0.8333, 0.5, 0.4515], ["N", 0.0, 0.8333, 0.4515], ["N", 1.0, 0.3333, 0.4515], ["Ga", 0.1667, 0.6667, 0.4117], ["Ga", 0.3333, 1.0, 0.4117], ["Ga", 0.1667, 0.1667, 0.4117], ["Ga", 0.3333, 0.5, 0.4117], ["Ga", 0.5, 0.8333, 0.4117], ["Ga", 0.5, 0.3333, 0.4117], ["Ga", 0.6667, 0.6667, 0.4117], ["Ga", 0.8333, 1.0, 0.4117], ["Ga", 0.6667, 0.1667, 0.4117], ["Ga", 0.8333, 0.5, 0.4117], ["Ga", 0.0, 0.8333, 0.4117], ["Ga", 1.0, 0.3333, 0.4117], ["N", 0.0, 0.5, 0.3987], ["N", 0.1667, 0.8333, 0.3987], ["N", 0.0, 0.0, 0.3987], ["N", 0.1667, 0.3333, 0.3987], ["N", 0.3333, 0.6667, 0.3987], ["N", 0.3333, 0.1667, 0.3987], ["N", 0.5, 0.5, 0.3987], ["N", 0.6667, 0.8333, 0.3987], ["N", 0.5, 0.0, 0.3987], ["N", 0.6667, 0.3333, 0.3987], ["N", 0.8333, 0.6667, 0.3987], ["N", 0.8333, 0.1667, 0.3987], ["Ga", 0.0, 0.5, 0.359], ["Ga", 0.1667, 0.8333, 0.359], ["Ga", 0.0, 0.0, 0.359], ["Ga", 0.1667, 0.3333, 0.359], ["Ga", 0.3333, 0.6667, 0.359], ["Ga", 0.3333, 0.1667, 0.359], ["Ga", 0.5, 0.5, 0.359], ["Ga", 0.6667, 0.8333, 0.359], ["Ga", 0.5, 0.0, 0.359], ["Ga", 0.6667, 0.3333, 0.359], ["Ga", 0.8333, 0.6667, 0.359], ["Ga", 0.8333, 0.1667, 0.359], ["N", 0.1667, 0.6667, 0.346], ["N", 0.3333, 1.0, 0.346], ["N", 0.1667, 0.1667, 0.346], ["N", 0.3333, 0.5, 0.346], ["N", 0.5, 0.8333, 0.346], ["N", 0.5, 0.3333, 0.346], ["N", 0.6667, 0.6667, 0.346], ["N", 0.8333, 1.0, 0.346], ["N", 0.6667, 0.1667, 0.346], ["N", 0.8333, 0.5, 0.346], ["N", 0.0, 0.8333, 0.346], ["N", 1.0, 0.3333, 0.346], ["H", 0.3333, 1.0, 0.3252], ["H", 0.1667, 0.1667, 0.3252], ["H", 0.3333, 0.5, 0.3252], ["H", 0.5, 0.8333, 0.3252], ["H", 0.6667, 0.6667, 0.3252], ["H", 0.6667, 0.1667, 0.3252], ["H", 0.8333, 0.5, 0.3252], ["H", 0.0, 0.8333, 0.3252], ["H", 1.0, 0.3333, 0.3252], ["Ga", 0.9968, 0.4967, 0.0058], ["Ga", 0.1531, 0.8423, 0.0015], ["Ga", 0.0143, 0.9973, 0.0004], ["Ga", 0.1631, 0.3341, 0.9951], ["Ga", 0.33, 0.6708, 0.9946], ["Ga", 0.3354, 0.151, 0.9986], ["Ga", 0.4949, 0.491, 0.9984], ["Ga", 0.6654, 0.8315, 0.997], ["Ga", 0.4893, 0.0113, 0.0004], ["Ga", 0.6569, 0.3228, 0.0072], ["Ga", 0.8241, 0.6605, 0.998], ["Ga", 0.8266, 0.1611, 0.9964], ["N", 0.1616, 0.6708, 0.0105], ["N", 0.3222, 0.9891, 0.0166], ["N", 0.1742, 0.1738, 0.0114], ["N", 0.3296, 0.5028, 0.0103], ["N", 0.4977, 0.8399, 0.0098], ["N", 0.4928, 0.3259, 0.0143], ["N", 0.6592, 0.6617, 0.012], ["N", 0.8395, 0.9997, 0.0102], ["N", 0.6652, 0.1612, 0.0143], ["N", 0.8267, 0.4938, 0.0129], ["N", 0.9819, 0.8202, 0.0153], ["N", 0.9941, 0.3282, 0.0121], ["Ga", 0.1692, 0.6699, 0.0522], ["Ga", 0.3327, 0.9997, 0.0544], ["Ga", 0.1686, 0.1689, 0.0515], ["Ga", 0.3323, 0.5004, 0.0506], ["Ga", 0.4997, 0.834, 0.0508], ["Ga", 0.4967, 0.3328, 0.0535], ["Ga", 0.6657, 0.6665, 0.0516], ["Ga", 0.8342, 0.9992, 0.051], ["Ga", 0.6671, 0.164, 0.0536], ["Ga", 0.8328, 0.5015, 0.0537], ["Ga", 0.9975, 0.832, 0.0536], ["Ga", 0.9996, 0.3299, 0.0523], ["N", 0.0, 0.5, 0.0658], ["N", 0.1667, 0.8333, 0.0658], ["N", 0.0, 0.0, 0.0658], ["N", 0.1667, 0.3333, 0.0658], ["N", 0.3333, 0.6667, 0.0658], ["N", 0.3333, 0.1667, 0.0658], ["N", 0.5, 0.5, 0.0658], ["N", 0.6667, 0.8333, 0.0658], ["N", 0.5, 0.0, 0.0658], ["N", 0.6667, 0.3333, 0.0658], ["N", 0.8333, 0.6667, 0.0658], ["N", 0.8333, 0.1667, 0.0658], ["Ga", 0.0, 0.5, 0.1055], ["Ga", 0.1667, 0.8333, 0.1055], ["Ga", 0.0, 0.0, 0.1055], ["Ga", 0.1667, 0.3333, 0.1055], ["Ga", 0.3333, 0.6667, 0.1055], ["Ga", 0.3333, 0.1667, 0.1055], ["Ga", 0.5, 0.5, 0.1055], ["Ga", 0.6667, 0.8333, 0.1055], ["Ga", 0.5, 0.0, 0.1055], ["Ga", 0.6667, 0.3333, 0.1055], ["Ga", 0.8333, 0.6667, 0.1055], ["Ga", 0.8333, 0.1667, 0.1055], ["N", 0.1667, 0.6667, 0.1185], ["N", 0.3333, 1.0, 0.1185], ["N", 0.1667, 0.1667, 0.1185], ["N", 0.3333, 0.5, 0.1185], ["N", 0.5, 0.8333, 0.1185], ["N", 0.5, 0.3333, 0.1185], ["N", 0.6667, 0.6667, 0.1185], ["N", 0.8333, 1.0, 0.1185], ["N", 0.6667, 0.1667, 0.1185], ["N", 0.8333, 0.5, 0.1185], ["N", 0.0, 0.8333, 0.1185], ["N", 1.0, 0.3333, 0.1185], ["Ga", 0.1667, 0.6667, 0.1583], ["Ga", 0.3333, 1.0, 0.1583], ["Ga", 0.1667, 0.1667, 0.1583], ["Ga", 0.3333, 0.5, 0.1583], ["Ga", 0.5, 0.8333, 0.1583], ["Ga", 0.5, 0.3333, 0.1583], ["Ga", 0.6667, 0.6667, 0.1583], ["Ga", 0.8333, 1.0, 0.1583], ["Ga", 0.6667, 0.1667, 0.1583], ["Ga", 0.8333, 0.5, 0.1583], ["Ga", 0.0, 0.8333, 0.1583], ["Ga", 1.0, 0.3333, 0.1583], ["N", 0.0, 0.5, 0.1713], ["N", 0.1667, 0.8333, 0.1713], ["N", 0.0, 0.0, 0.1713], ["N", 0.1667, 0.3333, 0.1713], ["N", 0.3333, 0.6667, 0.1713], ["N", 0.3333, 0.1667, 0.1713], ["N", 0.5, 0.5, 0.1713], ["N", 0.6667, 0.8333, 0.1713], ["N", 0.5, 0.0, 0.1713], ["N", 0.6667, 0.3333, 0.1713], ["N", 0.8333, 0.6667, 0.1713], ["N", 0.8333, 0.1667, 0.1713], ["Ga", 0.0, 0.5, 0.2111], ["Ga", 0.1667, 0.8333, 0.2111], ["Ga", 0.0, 0.0, 0.2111], ["Ga", 0.1667, 0.3333, 0.2111], ["Ga", 0.3333, 0.6667, 0.2111], ["Ga", 0.3333, 0.1667, 0.2111], ["Ga", 0.5, 0.5, 0.2111], ["Ga", 0.6667, 0.8333, 0.2111], ["Ga", 0.5, 0.0, 0.2111], ["Ga", 0.6667, 0.3333, 0.2111], ["Ga", 0.8333, 0.6667, 0.2111], ["Ga", 0.8333, 0.1667, 0.2111], ["N", 0.1667, 0.6667, 0.2241], ["N", 0.3333, 1.0, 0.2241], ["N", 0.1667, 0.1667, 0.2241], ["N", 0.3333, 0.5, 0.2241], ["N", 0.5, 0.8333, 0.2241], ["N", 0.5, 0.3333, 0.2241], ["N", 0.6667, 0.6667, 0.2241], ["N", 0.8333, 1.0, 0.2241], ["N", 0.6667, 0.1667, 0.2241], ["N", 0.8333, 0.5, 0.2241], ["N", 0.0, 0.8333, 0.2241], ["N", 1.0, 0.3333, 0.2241], ["H", 0.3333, 1.0, 0.2448], ["H", 0.1667, 0.1667, 0.2448], ["H", 0.3333, 0.5, 0.2448], ["H", 0.5, 0.8333, 0.2448], ["H", 0.6667, 0.6667, 0.2448], ["H", 0.6667, 0.1667, 0.2448], ["H", 0.8333, 0.5, 0.2448], ["H", 0.0, 0.8333, 0.2448], ["H", 1.0, 0.3333, 0.2448], ["O", 0.8871, 0.6473, 0.8305], ["Nd", 0.2784, 0.6966, 0.6904], ["Nd", 0.1195, 0.6625, 0.9179], ["Nd", 0.5623, 0.9535, 0.9346], ["Ca", 0.2109, 0.0971, 0.8102], ["Ca", 0.832, 0.6429, 0.7563], ["O", 0.9911, 0.0358, 0.924], ["Ca", 0.9488, 0.3625, 0.7086], ["O", 0.8793, 0.4795, 0.9093], ["O", 0.2329, 0.6266, 0.6449], ["O", 0.9969, 0.0608, 0.7948], ["Nd", 0.6317, 0.7294, 0.6968], ["Nd", 0.9524, 0.2153, 0.9257], ["O", 0.5988, 0.6877, 0.8303], ["O", 0.5423, 0.2348, 0.9068], ["O", 0.0312, 0.8778, 0.7341], ["O", 0.7647, 0.7997, 0.7711], ["O", 0.0084, 0.2445, 0.8766], ["O", 0.6494, 0.3967, 0.6069], ["O", 0.7805, 0.154, 0.9607], ["Nd", 0.6361, 0.4002, 0.6901], ["O", 0.5012, 0.4479, 0.963], ["O", 0.2948, 0.6979, 0.7783], ["O", 0.8251, 0.8276, 0.6638], ["O", 0.3221, 0.1535, 0.6072], ["O", 0.1983, 0.3403, 0.6099], ["O", 0.9092, 0.7133, 0.6048], ["O", 0.3313, 0.9013, 0.9179], ["O", 0.8118, 0.8065, 0.8827], ["O", 0.2456, 0.8155, 0.6041], ["Ca", 0.3444, 0.0064, 0.6322], ["O", 0.8575, 0.2366, 0.6645], ["O", 0.5434, 0.5189, 0.6653], ["Ca", 0.4298, 0.333, 0.8796], ["O", 0.3201, 0.45, 0.897], ["O", 0.8471, 0.1632, 0.6108], ["Ca", 0.3379, 0.0659, 0.6946], ["O", 0.3715, 0.9178, 0.7185], ["O", 0.297, 0.3306, 0.8387], ["O", 0.6626, 0.8232, 0.9601], ["Nd", 0.0144, 0.0251, 0.8756], ["O", 0.6435, 0.5551, 0.9116], ["O", 0.7229, 0.0746, 0.9025], ["Nd", 0.9683, 0.747, 0.692], ["O", 0.2523, 0.1076, 0.8885], ["Nd", 0.7177, 0.6401, 0.6317], ["Nd", 0.2787, 0.9234, 0.8722], ["O", 0.7264, 0.2107, 0.8246], ["O", 0.3193, 0.6796, 0.9576], ["Nd", 0.4386, 0.7521, 0.6221], ["O", 0.422, 0.6467, 0.72], ["Nd", 0.0775, 0.3852, 0.6413], ["O", 0.5781, 0.9796, 0.7699], ["O", 0.3575, 0.47, 0.7719], ["O", 0.5435, 0.8359, 0.6619], ["O", 0.643, 0.3995, 0.8541], ["Ca", 0.7817, 0.429, 0.8125], ["O", 0.7491, 0.9498, 0.7168], ["O", 0.0612, 0.4405, 0.8205], ["Nd", 0.6709, 0.4069, 0.9371], ["O", 0.8265, 0.9865, 0.8438], ["Nd", 0.8199, 0.7968, 0.9302], ["Nd", 0.1422, 0.4712, 0.7775], ["O", 0.0614, 0.3004, 0.7418], ["Nd", 0.7133, 0.2618, 0.6316], ["Ca", 0.4071, 0.3538, 0.6297], ["Nd", 0.1883, 0.4386, 0.8606], ["Ca", 0.0582, 0.6794, 0.6309], ["Nd", 0.1093, 0.7073, 0.8196], ["O", 0.8394, 0.5455, 0.6612], ["O", 0.4954, 0.5603, 0.6066], ["Nd", 0.923, 0.0017, 0.7495], ["O", 0.1849, 0.867, 0.6677], ["O", 0.9744, 0.4675, 0.6095], ["Ca", 0.6121, 0.0425, 0.7266], ["O", 0.743, 0.6145, 0.7141], ["O", 0.5449, 0.7762, 0.9094], ["Nd", 0.433, 0.5703, 0.9331], ["O", 0.6964, 0.2817, 0.7234], ["O", 0.6892, 0.8402, 0.6103], ["O", 0.1285, 0.3305, 0.9591], ["O", 0.4077, 0.279, 0.7164], ["Nd", 0.8373, 0.8259, 0.8156], ["O", 0.0079, 0.6151, 0.7784], ["O", 0.4443, 0.2139, 0.7961], ["Nd", 0.6245, 0.8415, 0.8661], ["Nd", 0.6718, 0.2053, 0.8721], ["Nd", 0.505, 0.0459, 0.8056], ["Ca", 0.509, 0.7427, 0.7654], ["Nd", 0.485, 0.4573, 0.8087], ["O", 0.1373, 0.9685, 0.9751], ["Nd", 0.2901, 0.4024, 0.7231], ["O", 0.0523, 0.8174, 0.9128], ["O", 0.4945, 0.9846, 0.8542], ["O", 0.4547, 0.1173, 0.9717], ["Nd", 0.8106, 0.5961, 0.8756], ["Nd", 0.2426, 0.0382, 0.9319], ["O", 0.076, 0.6327, 0.7145], ["Ca", 0.914, 0.1846, 0.8221], ["O", 0.1691, 0.672, 0.8719], ["O", 0.6669, 0.478, 0.7814], ["O", 0.2478, 0.9151, 0.7968], ["O", 0.1027, 0.9231, 0.8438], ["Ca", 0.5421, 0.2969, 0.7544], ["O", 0.5362, 0.0149, 0.6114], ["O", 0.1645, 0.4326, 0.6876], ["Nd", 0.7735, 0.9942, 0.6478], ["O", 0.8383, 0.6415, 0.9618], ["O", 0.5086, 0.1976, 0.66], ["Nd", 0.2012, 0.811, 0.7532]]}, "definitions": "The barrier for holes is the channel's valence edge less the insulator's, and that for electrons is the insulator's conduction edge less the channel's. By our own rule, the glass's valence edge passes over one filled level for every 20 anions, which in oxides usually puts it 0.2 to 0.7 eV under the highest, and with nitrogen can put it further. Its conduction edge passes over up to as many empty levels that are spread over fewer than ten atoms.", "run_times": ["r²SCAN and HSE06 on the channel's crystal in our DFT code (4 atoms): 11 s on 16 vCPUs (Intel Xeon).", "melt, quench and vibrations of the glass with PET-MAD, 6 runs (94 atoms): 1,432 to 1,549 s each on 4 vCPUs (AMD EPYC).", "r²SCAN relaxation of the glass in our DFT code, 6 runs (94 atoms): 232 to 906 s each on 16 vCPUs (AMD EPYC, Intel Xeon).", "levels of the glass in our DFT code, once with HSE06 and twice with dielectric-dependent PBE0, 6 runs (94 atoms): 239 to 654 s each on 16 vCPUs (AMD EPYC, Intel Xeon).", "melt and quench of the insulator on the channel with PET-MAD, 10 runs (278 atoms): 855 to 1,534 s each on 16 vCPUs (AMD EPYC, Intel Xeon).", "r²SCAN relaxation of the stack in our DFT code, 10 runs (368 atoms): 511 to 2,092 s each on 16 vCPUs (AMD EPYC, Intel Xeon)."]}